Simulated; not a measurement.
{"formula": "In2AsP", "space_group": "I-42d", "property": "relaxed structure and formation energy", "method": {"name": "r²SCAN+rVV10", "program": "dft", "known_error": "On compounds with a large volume per atom in our tests, it missed measured formation enthalpies by 0.06 eV per atom and volumes by 1.7% on average. Its competing phases and elements may have used one too. Put on one zero, their energies agreed within 0.13 meV per atom in nine of ten, but about one magnetic run in fifty ended in another state."}, "notes": ["A learned potential took the relaxation's first steps, and DFT finished it. No distortion of lower symmetry was looked for, except any that an order of spins or orbitals brings, so the crystal may be unstable against one.", "The hull is built from a list of measured and predicted phases of these elements, in the same method. Most of those were relaxed by a learned potential and then loosely by DFT, which in a few left the potential's cell as it was.", "The formation energy is relative to fcc In, grey As and black P (measured enthalpies usually start from red P or else from white P, which lies higher)."], "caution": "Some of these results are doubtful; see the notes after them.", "values": {"formation_energy_eV_per_atom": -0.354, "energy_above_hull_meV_per_atom": 2, "cohesive_energy_eV_per_atom": 3.33, "band_gap_eV": 0.59, "gap_is_direct": true, "least_direct_gap_eV": 0.59, "density_g_per_cm3": 5.21, "volume_Å3_per_atom": 26.76, "magnetic_order": "none", "dimensions_of_bonding": 3, "is_polar": false, "nearest_neighbours_Å": {"In–P": 2.55, "In–As": 2.63}, "neighbours": {"In": "2 P at 2.55 Å and 2 As at 2.63 Å [InP₂As₂ tetrahedron]", "As": "4 In at 2.63 Å", "P": "4 In at 2.55 Å"}, "lowest_mixture_of_other_formulas": [{"formula": "InAs", "space_group": "F-43m", "share_of_atoms": 0.5, "formation_energy_eV_per_atom": -0.36, "structure_is_from": "the Materials Project"}, {"formula": "InP", "space_group": "F-43m", "share_of_atoms": 0.5, "formation_energy_eV_per_atom": -0.353, "structure_is_from": "the Materials Project"}], "energy_above_that_mixture_meV_per_atom": 2}, "structure": {"cell": {"a": 5.984, "c": 11.958}, "sites": [["In", "8d", 0.2606, 0.25, 0.125], ["As", "4a", 0, 0, 0], ["P", "4b", 0, 0, 0.5]], "relaxed_in": "r²SCAN+rVV10", "before_relaxation": {"source": "a calculated one from the Alexandria database", "space_group": "I-42d", "cell": {"a": 6.066, "c": 12.12}, "sites": [["In", "8d", 0.2615, 0.25, 0.125], ["As", "4a", 0, 0, 0], ["P", "4b", 0, 0, 0.5]]}}, "notes_on_the_results": {"notes": ["With a gap as narrow as this crystal's, r²SCAN+rVV10 can put the wrong valley lowest, as it does in Ge.", "Through its 2 As and 2 P, In shares corners with 12 In (In–P/As–In 108 to 111°).", "Another structure of this formula, one from the Materials Project in space group P-4m2, lies 3 meV per atom above the crystal, which counts as a tie, and has nearly the same volume.", "The relaxed crystal is itself among the listed phases, one from Alexandria.", "No moments survive from a start with parallel spins.", "The band gap is direct, at Γ.", "At its size, the gap in r²SCAN+rVV10 is typically 20 to 40% too narrow, by our tests, and can be under half the real one."]}, "run_times": {"relaxation_and_ground_state": ["The learned potential PET-MAD, first guess at the structure, which DFT may not use (8 atoms): 12 s on 4 vCPUs (Intel Xeon).", "r²SCAN+rVV10 single point, 2 runs (8 atoms): 10 s (200 k-points) and 11 s (75 k-points, spin-polarised) on 4 vCPUs (AMD EPYC).", "r²SCAN+rVV10 relaxation (8 atoms, 5×5×5 k-mesh, 5 steps): 13 s on 4 vCPUs (AMD EPYC).", "r²SCAN+rVV10 single point with band energies, 2 runs (8 atoms, 147 k-points): 8 s (bands at 3 k-points) and 15 s (bands at 70 k-points) on 4 vCPUs (AMD EPYC).", "Together these used 4.6 vCPU-minutes."]}}